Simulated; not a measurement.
{"property": "XPS core-level shifts at a defect", "host": "4H-SiC", "formula": "SiC", "space_group": "P6_3mc", "defect": "B on a site of C next to Mg on a site of Si", "symbol": "B_C–Mg_Si(-1)", "charge": -1, "series": ["Core-level shifts of B in 4H-SiC", "Core-level shifts of Mg in 4H-SiC", "Core-level shifts of the host's atoms around a guest on a site of C next to Mg on a site of Si in 4H-SiC"], "method": "Every value is calculated by DFT, and not measured, in the plane-wave PAW program VASP 6.6.1. The cell has 160 sites, on a lattice from r²SCAN in our DFT code, with one mean-value k-point, a cutoff of 410 eV and the PAW files B_GW, C, Mg_GW and Si_GW. The start is the lowest state of this charge in an earlier search of many sites, shapes and spins, in r²SCAN and HSE06. Its relaxation is in the meta-GGA r²SCAN, as a closed shell. That state's bonds, charges and core levels are used to choose at most three atoms, within 5.5 Å of the defect. On that structure, r²SCAN, the screened hybrid HSE06 and the GGA PBEsol give each one's binding energy as the difference of two total energies (ΔSCF), without and with a whole core hole. Its electron leaves the cell, the valence electrons relax, and the atoms and the other core electrons are held. The hole has no spin, and there is no spin–orbit coupling. Such an energy holds a constant of the PAW file, so only its shift is given, from a reference in the same supercell. Our own code aligns each cell with the perfect one by its far atoms' core levels, and takes out the potential of a charged defect's images, as Kumagai and Oba's point charges (Phys. Rev. B 89, 195205) in the crystal's calculated static permittivity. Bader charges are from critic2, with the smooth valence density summed in the whole density's basins, so they can differ from all-electron ones. The warm-ups start from neutral atoms' density, which in a charged cell draws a harmless warning from VASP's mixer (BRMIX).", "definitions": "A positive shift is to a higher binding energy. It's that between two peaks of one sample, with one Fermi level, in the limit of few defects. A defect that moves the Fermi level also moves all the peaks together, which isn't counted. A charged defect's own potential is counted, with no screening by free carriers or by a nearby defect of the other sign. The initial-state part is from the Kohn–Sham core level in the ground state, and the screening part is the rest, which is negative where the electrons screen the hole better than at the reference. The final state is the one that an SCF with a closed shell reached, and there are no satellites, widths or intensities. Few atoms lie beside a dilute defect, so a shift doesn't show that its peak could be seen. A small v is a vacancy.", "lab_check": "This method missed its lab check, whose mark was a mean miss of 25%. On 36 shifts of a host's atom with one or two known bonds changed, r²SCAN's mean miss was 0.63 eV, or 56% of the measured shifts' mean size (59% in HSE06 and 52% in PBEsol). Of the 34 that were measured at 0.3 eV or more, it gave 33 the right sign and 1 almost no shift, but it gave the smaller shift of Si–H in silicon the wrong sign. All are lines of O, C, Si, Ge or As, so no metal's line was checked, and none was measured at a lone defect in a bulk crystal. They are of the same bond at a surface, at an interface or in a film, where its strain, screening and charge differ. Our shift was too large in 13 of the 14 where our defect was charged (mostly O–H), and too small in 15 of the 22 where it was neutral. On 6 shifts between two forms of a guest, mostly in heavily doped or implanted samples, r²SCAN's mean miss was 2.55 eV (89%), with every sign right. Most of that miss is from two shifts in SiO₂ between forms of opposite charge, which it made about 2.5 times too large.", "known_error": "In our tests in r²SCAN, a cell about twice as large moved 35 shifts at 16 charged defects by a mean 0.02 eV (1.5% of their mean size) and at most 0.08, and 12 shifts at 6 neutral ones by a mean 0.04 eV (6%) and at most 0.15, at a deep defect in silicon. A cutoff of 600 eV with harder PAW files for the light elements moved 20 shifts by a mean 0.01 eV (0.7%). Like atoms' core levels in the perfect cells differ by up to 0.04 eV, and mostly by under 0.01, so a shift of under 0.1 eV means little. Searching 61 defects again, with three times the random moves, found a lower state at 7 of their 183 stable charges (4%).", "notes": ["In our test on one pair of gas molecules, the frozen core of this PAW file for B made the B 1s shift 7% larger than all-electron ΔSCF's in PySCF.", "In our test on one pair of gas molecules, the frozen core of this PAW file for Mg made the Mg 2p shift 13% larger than all-electron ΔSCF's in PySCF.", "In our tests on a few gas molecules, the frozen core of this PAW file for Si made Si 2p shifts about 10% larger than all-electron ΔSCF's in PySCF with bonds to F or Cl, and about 20% with bonds to O."], "lines": [{"line": "B 1s", "atom": "B1", "which": "the defect's own B", "neighbours_in_r²SCAN": "3 Si at 1.91 to 1.92 Å and 1 Mg at 2.31 Å", "Bader_charge_in_r²SCAN_e": -2.04, "against": "the line of B_Si(-1) in the same crystal", "note": "With the hole the lowest empty level lies only 0.11 eV in r²SCAN and 0.09 eV in PBEsol above the highest filled one, at this k-point, and the far atoms feel only part of the charge that they do of a hole in the perfect crystal (56% in r²SCAN and 52% in PBEsol). So some charge may have fallen towards that hole, or another final state may lie close by, and this shift is less sure.", "shift_eV": {"r²SCAN": -2.22, "HSE06": -1.87, "PBEsol": -2.12}, "agreement_between_methods": "The three methods agree on the sign. They span 0.35 eV, or 17% of their mean size.", "parts_in_r²SCAN_eV": {"initial_state": -1.42, "screening": -0.8}, "alignment_and_images_included_in_r²SCAN_eV": 0.04, "reference_sites_in_r²SCAN": [{"neighbours": "4 C at 1.77 to 1.78 Å", "Bader_charge_e": 1.7}]}, {"line": "Mg 2p", "atom": "Mg2", "which": "the defect's own Mg", "neighbours_in_r²SCAN": "3 C at 2.05 to 2.06 Å and 1 B at 2.31 Å", "Bader_charge_in_r²SCAN_e": 1.54, "against": "the line of Mg_Si(-2) in the same crystal", "shift_eV": {"r²SCAN": 1.17, "HSE06": 1.26, "PBEsol": 1.07}, "agreement_between_methods": "The three methods agree on the sign. They span 0.19 eV, or 16% of their mean size.", "parts_in_r²SCAN_eV": {"initial_state": 1.22, "screening": -0.05}, "alignment_and_images_included_in_r²SCAN_eV": 0.34, "reference_sites_in_r²SCAN": [{"neighbours": "4 C at 2.08 to 2.10 Å", "Bader_charge_e": 1.56}]}, {"line": "Si 2p", "atom": "Si5", "which": "the Si whose bonds the defect changes most, or one of several such, which is on or near a site of its own, 1.9 Å from the nearest part of the defect", "neighbours_in_r²SCAN": "3 C at 1.87 to 1.91 Å and 1 B at 1.92 Å", "Bader_charge_in_r²SCAN_e": 2.61, "against": "the line of Si on the same kind of site in the perfect crystal", "shift_eV": {"r²SCAN": -0.82, "HSE06": -0.77, "PBEsol": -0.8}, "shift_from_the_mean_line_of_all_its_sites_eV": {"r²SCAN": -0.83, "HSE06": -0.79, "PBEsol": -0.82}, "agreement_between_methods": "The three methods agree on the sign. They span 0.05 eV, or 6% of their mean size.", "parts_in_r²SCAN_eV": {"initial_state": -0.72, "screening": -0.1}, "alignment_and_images_included_in_r²SCAN_eV": -0.36, "reference_sites_in_r²SCAN": [{"is_this_atom's": true, "share": 0.5, "neighbours": "4 C at 1.88 to 1.89 Å", "Bader_charge_e": 2.74, "shift_from_the_mean_eV": -0.02}, {"share": 0.5, "neighbours": "4 C at 1.89 to 1.90 Å", "Bader_charge_e": 2.73, "shift_from_the_mean_eV": 0.02}]}], "structure_in_r²SCAN": {"shape": "One B lies 0.38 Å from a 4-fold site of C, with 3 Si at 1.91 to 1.92 Å and 1 Mg at 2.31 Å. One Mg lies on a 4-fold site of Si, with 3 C at 2.05 to 2.06 Å and 1 B at 2.31 Å. Those two atoms are 2.31 Å apart. The site of C that holds B is of kind 2 of 2, which has 4 Si at 1.89 Å in the perfect crystal. The site of Si that holds Mg is of kind 2 of 2, which has 4 C at 1.89 to 1.90 Å in the perfect crystal.", "largest_force_eV_per_Å": 0.01, "triplet_above_the_closed_shell_at_this_structure_and_k_point_eV": 0.95, "nearest_and_most_shifted_atoms": {"columns": "atom, x, y and z (Å from the defect's middle), Bader charge (e), and initial-state shift (eV; B 1s, C 1s, Mg 2p and Si 2p) from its own site in the perfect crystal, or for one of the defect's own atoms from its reference", "rows": ["B1 -0.003 -1.085 -0.390 -2.04 -1.42", "Mg2 0.003 1.085 0.390 +1.54 +1.22", "Si3 1.639 -1.624 0.435 +2.58 -0.71", "Si4 -1.644 -1.638 0.430 +2.59 -0.72", "Si5 -0.004 -0.694 -2.267 +2.61 -0.72", "C6 1.700 1.989 -0.333 -2.73 -1.40", "C7 -0.002 1.015 2.446 -2.73 -1.38", "C8 -1.700 1.984 -0.337 -2.71 -1.31", "C9 1.541 -3.409 -0.262 -2.66 +0.00", "C10 -1.555 -3.419 -0.260 -2.68 -0.09", "C11 -0.003 -2.524 -2.805 -2.68 -0.08", "Si12 1.556 3.683 0.352 +2.73 -0.53", "Si13 -1.557 3.680 0.355 +2.72 -0.48", "Si14 1.524 1.910 2.906 +2.74 -0.55", "Si15 -1.528 1.909 2.906 +2.75 -0.54", "Si16 3.104 1.066 0.361 +2.74 -0.60", "Si17 -3.107 1.064 0.357 +2.74 -0.59"]}, "references": {"B_Si(-1)": "One B lies on a 4-fold site of Si, with 4 C at 1.77 to 1.78 Å. The site of Si that holds B is of kind 2 of 2, which has 4 C at 1.89 to 1.90 Å in the perfect crystal.", "Mg_Si(-2)": "One Mg lies on a 4-fold site of Si, with 4 C at 2.08 to 2.10 Å. The site of Si that holds Mg is of kind 1 of 2, which has 4 C at 1.88 to 1.89 Å in the perfect crystal."}, "primitive_cell_Å": ["3.0779 0.0000 0.0000", "-1.5390 2.6655 0.0000", "0.0000 0.0000 10.0772"], "supercell_matrix": [[0, 4, 0], [2, -1, -1], [-5, -2, 0]], "nearest_image_Å": 12.3}, "run_times": ["r²SCAN relaxation in VASP, with core levels and a triplet's single point, 3 runs (160 atoms): 277 to 731 s each on 16 vCPUs (AMD EPYC).", "r²SCAN relaxation of the perfect cell in VASP, with core levels and Bader charges (160 atoms): 369 s on 16 vCPUs (AMD EPYC).", "r²SCAN single point in VASP, and its Bader charges in critic2, 4 runs (160 atoms): 147 to 231 s each on 16 vCPUs (AMD EPYC, Intel Xeon).", "r²SCAN single points without a core hole and with each, in VASP, from a semilocal warm-up, 5 runs (160 atoms): 379 to 1,103 s each on 16 vCPUs (AMD EPYC, Intel Xeon).", "HSE06 single point without a core hole, in VASP, from a semilocal warm-up, 4 runs (160 atoms): 400 to 671 s each on 16 vCPUs (AMD EPYC, Intel Xeon).", "HSE06 single point with a core hole, in VASP, from a semilocal warm-up, 9 runs (160 atoms): 397 to 759 s each on 16 vCPUs (AMD EPYC, Intel Xeon).", "PBEsol single points without a core hole and with each, in VASP, from a semilocal warm-up, 5 runs (160 atoms): 136 to 249 s each on 16 vCPUs (AMD EPYC, Intel Xeon).", "PBEsol single point without a core hole, in VASP, from a semilocal warm-up (160 atoms): 72 s on 16 vCPUs (AMD EPYC)."]}